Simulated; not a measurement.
{"formula": "Co2CrTe6", "space_group": "R3", "property": "relaxed structure and formation energy", "method": {"name": "r²SCAN", "program": "dft", "known_error": "On magnetic metals in our tests, it missed measured formation enthalpies by 0.08 eV per atom and volumes by 2% on average. Its competing phases and elements may have used any of our builds. Put on one zero, their energies agreed within 0.13 meV per atom in nine of ten, but about one magnetic run in fifty ended in another state."}, "notes": ["A learned potential took the relaxation's first steps, and DFT finished it. No distortion of lower symmetry was looked for, except any that an order of spins or orbitals brings, so the crystal may be unstable against one.", "The values with spin–orbit coupling rest on a further run, with no atom moved and the spins started along c. All the others leave it out.", "The hull is built from a list of measured and predicted phases of these elements, in the same method. Most of those were relaxed by a learned potential and then loosely by DFT, which in a few left the potential's cell as it was.", "In our tests the cohesive energies of 22 transition metals missed by 0.4 eV per atom on average, and a compound carries its elements' errors in proportion.", "The states at the Fermi level are averaged over about 0.1 eV.", "A label such as Co1 counts that element's sites, in the structure's order.", "Our list of phases has no other structure of this formula, so none was compared.", "r²SCAN can give a metal moments that are too large, or that the real one lacks, and can choose the wrong order."], "structure": {"cell": {"a": 6.685, "c": 16.272}, "sites": [["Co", "3a", 0, 0, 0], ["Co", "3a", 0, 0, 0.1764], ["Cr", "3a", 0, 0, 0.5005], ["Te", "9b", 0.0083, 0.3458, 0.9257], ["Te", "9b", 0.0002, 0.646, 0.4223]], "relaxed_in": "r²SCAN", "before_relaxation": {"source": "a calculated one from the Alexandria database", "space_group": "R3", "cell": {"a": 6.642, "c": 16.332}, "sites": [["Co", "3a", 0, 0, 0], ["Co", "3a", 0, 0, 0.1726], ["Cr", "3a", 0, 0, 0.5004], ["Te", "9b", 0.0068, 0.3472, 0.9244], ["Te", "9b", 0.0066, 0.6531, 0.4204]]}}, "values": {"formation_energy_eV_per_atom": -0.1, "energy_above_hull_meV_per_atom": 140, "cohesive_energy_eV_per_atom": 3.05, "band_gap_eV": 0.0, "states_at_fermi_level_per_eV_per_atom": 0.62, "unenhanced_sommerfeld_coefficient_mJ_per_K2_per_mol_of_atoms": 1.47, "density_g_per_cm3": 7.4, "volume_Å3_per_atom": 23.33, "magnetic_order": "antiferromagnetic", "kind_of_order_is_decided_in_this_method": true, "net_moment_μB_per_formula_unit": 0.0, "formation_energy_with_spin_orbit_eV_per_atom": -0.101, "band_gap_with_spin_orbit_eV": 0.0, "states_at_fermi_level_with_spin_orbit_per_eV_per_atom": 0.64, "dimensions_of_bonding": 3, "is_polar": true, "nearest_neighbours_Å": {"Co–Te": 2.54, "Cr–Te": 2.69}, "neighbours": {"Co1": "6 Te (3 at 2.59 and 3 at 2.60 Å) and 1 Co at 2.87 Å [CoTe₆ octahedron, angles 83 to 100°]", "Co2": "6 Te (3 at 2.54 and 3 at 2.59 Å) and 1 Co at 2.87 Å [CoTe₆ octahedron, angles 85 to 95°]", "Cr": "6 Te (3 at 2.69 and 3 at 2.70 Å) [CrTe₆ octahedron, angles 83 to 99°]", "Te1": "2 Co at 2.54 and 2.59 Å and 1 Cr at 2.70 Å", "Te2": "2 Co at 2.59 and 2.60 Å and 1 Cr at 2.69 Å"}, "shortest_distances_of_other_pairs_Å": {"Co–Cr": 3.86}, "lowest_mixture_of_other_formulas": [{"formula": "CoTe2", "space_group": "Pnnm", "share_of_atoms": 0.667, "formation_energy_eV_per_atom": -0.167, "structure_is_from": "the Materials Project"}, {"formula": "Cr5Te8", "space_group": "C2/m", "share_of_atoms": 0.206, "formation_energy_eV_per_atom": -0.444, "structure_is_from": "the Materials Project"}, {"formula": "CrTe3", "space_group": "P2_1/c", "share_of_atoms": 0.127, "formation_energy_eV_per_atom": -0.293, "structure_is_from": "the Materials Project"}], "energy_above_that_mixture_meV_per_atom": 140}, "notes_on_the_results": {"notes": ["Through its 6 Te, Co1 shares a face with 1 Co, and corners with 3 Co (Co–Te–Co 129°) and 6 Cr. Through its 6 Te, Co2 shares a face with 1 Co, edges with 3 Cr, and corners with 3 Co (Co–Te–Co 129°). Through its 6 Te, Cr shares edges with 3 Co, and corners with 6 Co.", "The formation energy is relative to ferromagnetic fcc Co (lower in r²SCAN than its usual form), antiferromagnetic bcc Cr and trigonal Te."]}, "run_times": {"relaxation_and_ground_state": ["The learned potential PET-OMat, first guess at the structure, which DFT may not use (9 atoms): 9 s on 4 vCPUs (Intel Xeon).", "r²SCAN single point (9 atoms, 4×4×4 k-mesh, spin-polarised): 3.7 min on 4 vCPUs (Intel Xeon).", "r²SCAN relaxation, 2 runs (9 atoms, spin-polarised, 7 steps): 26 s (162 k-points) and 34 s (6×6×6 k-mesh) on 16 vCPUs (AMD EPYC).", "r²SCAN single point, 16 runs (light settings): from 15 s to 54 s (both of those: 9 atoms, 4×4×4 k-mesh, spin-polarised) on 4 vCPUs, summing to 8.4 min.", "r²SCAN single point, 20 runs (spin-polarised): from 10 s (9 atoms, 6×6×6 k-mesh, light settings) to 50 s (18 atoms, 108 k-points, light settings) on 16 vCPUs (AMD EPYC), summing to 10 min.", "r²SCAN single point with band energies (18 atoms, 256 k-points, bands at 98 k-points, spin-polarised): 83 s on 16 vCPUs (AMD EPYC).", "r²SCAN single point with density of states (18 atoms, 49 k-points, 392-point k-mesh for the density of states, spin-polarised): 38 s on 16 vCPUs (AMD EPYC).", "r²SCAN+SOC single point with density of states (18 atoms, 49 k-points, 392-point k-mesh for the density of states): 77 s on 16 vCPUs (AMD EPYC).", "Together these used 4.7 vCPU-hours."]}}